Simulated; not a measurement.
{"formula": "Sc3Au4Ga2", "space_group": "C2/m", "property": "Mössbauer parameters", "of": {"nucleus": "197Au"}, "method": {"name": "r²SCAN", "program": "dft", "known_error": "Those of linear gold(I) were 11 to 38% too small, and those of square-planar gold(III) up to 1.9 mm/s off, most of all where the measured one is near zero."}, "notes": ["Spin–orbit coupling is left out, which can move the gradients at and beside Au. In our tests it moved some heavy elements' by next to nothing, and Bi's in Bi₂Se₃ by over half.", "The line was fitted to shifts from −1.47 to +2.45 mm/s, so one outside that range may be further off."], "values": {"sites": {"Au1": {"isomer_shift_mm_per_s": null, "quadrupole_splitting_mm_per_s": 3.34, "Vzz_1e21_V_per_m2": 31.5, "asymmetry": 0.03, "Vzz_axis": "at 89° to its shortest bond (to Ga)"}, "Au2": {"isomer_shift_mm_per_s": null, "quadrupole_splitting_mm_per_s": 4.37, "Vzz_1e21_V_per_m2": 41.2, "asymmetry": 0.01, "Vzz_axis": "at 88° to its shortest bond (to Ga)"}}}, "structure": {"cell": {"a": 10.084, "b": 4.461, "c": 8.407, "beta": 118.93}, "sites": [["Sc", "2a", 0, 0, 0], ["Sc", "4i", 0.3409, 0, 0.3216], ["Au", "4i", 0.0698, 0, 0.3941], ["Au", "4i", 0.2838, 0, 0.9336], ["Ga", "4i", 0.3727, 0, 0.7013]], "relaxed_in": "r²SCAN", "starting_structure": "a calculated one from the Alexandria database"}, "ground_state": {"method": "r²SCAN", "program": "dft", "energy_above_hull_meV_per_atom": 52, "magnetic_order": "none"}, "notes_on_the_results": {"notes": ["The parameters are for atoms at rest. Velocities are for the γ ray of 77.3 keV. The splitting has the sign of eQVzz, for the ground level's tabulated quadrupole moment Q of +547 mb (Stone, IAEA, INDC(NDS)-0833, 2021). A site's number counts its element's sites in the structure's order.", "At Au1 the isomer shift comes out as +4.18 mm/s.", "At Au2 the isomer shift comes out as +4.62 mm/s.", "By Löwdin's projections in the DFT code, Au1's d orbitals hold 9.56 electrons, and dxy + dx²−y² − (dxz + dyz)/2 − dz² is −0.05, with z along the axis of Vzz; Au2's d orbitals hold 9.59 electrons, and dxy + dx²−y² − (dxz + dyz)/2 − dz² is −0.05, with z along the axis of Vzz. These counts move charge from anions to cations, so they compare only between sites with like neighbours, and to about 0.03 electron. A positive imbalance makes Vzz more positive, but uneven p orbitals, which aren't counted, often outweigh it.", "The isomer shift is against a source in Pt, from the density at the nucleus by a straight line that is fitted to the measured shifts of 12 sites. It misses those by nearly a fifth of their range, so the shift isn't given as a value."]}, "run_times": {"this_property": ["r²SCAN single point with electric field gradients (9 atoms, 2,592 k-points): 50 s on 16 vCPUs (Intel Xeon).", "r²SCAN single point with electric field gradients on a coarser k-mesh as a check (9 atoms, 1,176 k-points): 76 s on 4 vCPUs (Intel Xeon).", "r²SCAN single point (9 atoms, 576 k-points): 16 s on 16 vCPUs (AMD EPYC).", "Together these used 23 vCPU-minutes."]}}